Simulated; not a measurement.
{"formula": "ScHfAg2Sn2", "space_group": "P3m1", "property": "relaxed structure and formation energy", "method": {"name": "r²SCAN", "program": "dft", "known_error": "On alloys and other crystals with few anions or none in our tests, it missed measured formation enthalpies by 0.05 eV per atom and volumes by 1.5% on average. Its competing phases and elements may have used any of our builds. Put on one zero, their energies agreed within 0.13 meV per atom in nine of ten, but about one magnetic run in fifty ended in another state."}, "notes": ["A learned potential took the relaxation's first steps, and DFT finished it. No distortion of lower symmetry was looked for, except any that an order of spins or orbitals brings, so the crystal may be unstable against one.", "The values with spin–orbit coupling rest on a further run, with no atom moved. All the others leave it out.", "The hull is built from a list of measured and predicted phases of these elements, in the same method. Most of those were relaxed by a learned potential and then loosely by DFT, which in a few left the potential's cell as it was.", "In our tests the cohesive energies of 22 transition metals missed by 0.4 eV per atom on average, and a compound carries its elements' errors in proportion.", "The states at the Fermi level are averaged over about 0.1 eV.", "A label such as Ag1 counts that element's sites, in the structure's order.", "The formation energy is relative to hcp Sc (ferromagnetic in r²SCAN, unlike the real metal; the moments lower that metal by about 40 meV per Sc atom), hcp Hf, fcc Ag and grey Sn.", "Our list of phases has no other structure of this formula, so none was compared.", "r²SCAN puts grey tin, the reference for Sn, about 0.1 eV per atom too far below white tin, the metal (against the real difference in Mehl et al., arXiv:2010.07168). So a metal's formation energy can be about 0.1 eV too high for each Sn atom, as our fit to measured intermetallics also finds, with a wide scatter. That changes its energy above the hull only where elemental Sn is a competing phase."], "values": {"formation_energy_eV_per_atom": -0.303, "energy_above_hull_meV_per_atom": 78, "cohesive_energy_eV_per_atom": 4.08, "band_gap_eV": 0.0, "states_at_fermi_level_per_eV_per_atom": 0.38, "unenhanced_sommerfeld_coefficient_mJ_per_K2_per_mol_of_atoms": 0.89, "density_g_per_cm3": 8.96, "volume_Å3_per_atom": 20.89, "magnetic_order": "none", "formation_energy_with_spin_orbit_eV_per_atom": -0.302, "band_gap_with_spin_orbit_eV": 0.0, "states_at_fermi_level_with_spin_orbit_per_eV_per_atom": 0.38, "dimensions_of_bonding": 3, "is_polar": true, "nearest_neighbours_Å": {"Ag–Sn": 2.72, "Hf–Ag": 2.95, "Sc–Ag": 2.97}, "neighbours": {"Sc": "6 Ag (3 at 2.97 and 3 at 3.42 Å), 6 Sn (3 at 3.11 and 3 at 3.21 Å) and 2 Hf at 3.35 and 3.36 Å", "Hf": "6 Ag (3 at 2.95 and 3 at 3.39 Å), 6 Sn (3 at 3.11 and 3 at 3.22 Å) and 2 Sc at 3.35 and 3.36 Å", "Ag1": "4 Sn (3 at 2.72 and 1 at 2.87 Å), 3 Sc at 2.97 Å and 3 Hf at 3.39 Å", "Ag2": "4 Sn (3 at 2.73 and 1 at 2.82 Å), 3 Hf at 2.95 Å and 3 Sc at 3.42 Å", "Sn1": "4 Ag (3 at 2.73 and 1 at 2.87 Å), 3 Sc at 3.11 Å and 3 Hf at 3.22 Å", "Sn2": "4 Ag (3 at 2.72 and 1 at 2.82 Å), 3 Hf at 3.11 Å and 3 Sc at 3.21 Å"}, "lowest_mixture_of_other_formulas": [{"formula": "ScAgSn", "space_group": "P6_3mc", "share_of_atoms": 0.5, "formation_energy_eV_per_atom": -0.499, "structure_is_by_analogy": true}, {"formula": "Hf5Sn4", "space_group": "P6_3/mcm", "share_of_atoms": 0.25, "formation_energy_eV_per_atom": -0.436, "structure_is_from": "the Materials Project"}, {"formula": "Ag", "share_of_atoms": 0.167}, {"formula": "HfSn2", "space_group": "P6_222", "share_of_atoms": 0.083, "formation_energy_eV_per_atom": -0.264, "structure_is_from": "the Materials Project"}], "energy_above_that_mixture_meV_per_atom": 78}, "structure": {"cell": {"a": 4.643, "c": 6.712}, "sites": [["Sc", "1a", 0, 0, 0], ["Hf", "1a", 0, 0, 0.4994], ["Ag", "1b", "1/3", "2/3", 0.1915], ["Ag", "1c", "2/3", "1/3", 0.6844], ["Sn", "1b", "1/3", "2/3", 0.7643], ["Sn", "1c", "2/3", "1/3", 0.2641]], "relaxed_in": "r²SCAN", "before_relaxation": {"source": "a calculated one from the Open Quantum Materials Database", "space_group": "P3m1", "cell": {"a": 4.668, "c": 6.66}, "sites": [["Sc", "1a", 0, 0, 0], ["Hf", "1a", 0, 0, 0.499], ["Ag", "1b", "1/3", "2/3", 0.2011], ["Ag", "1c", "2/3", "1/3", 0.6929], ["Sn", "1b", "1/3", "2/3", 0.766], ["Sn", "1c", "2/3", "1/3", 0.2634]]}}, "notes_on_the_results": {"notes": ["The ScAgSn in the mixture lies 9 meV per atom below a measured form, which is in space group Ima2 (COD 4307155).", "No lower state came from starting with parallel or opposed spins. The first, coarse run had moments, which died in the relaxation."]}, "run_times": {"relaxation_and_ground_state": ["The learned potential PET-MAD, first guess at the structure, which DFT may not use (6 atoms): 12 s on 4 vCPUs (AMD EPYC).", "r²SCAN single point, 7 runs: from 9 s (6 atoms, 288 k-points, light settings) to 25 s (12 atoms, 144 k-points, spin-polarised, light settings) on 4 vCPUs (AMD EPYC), summing to 1.9 min.", "r²SCAN single point, 2 runs (12 atoms, 144 k-points, spin-polarised, light settings): 19 to 23 s each on 16 vCPUs (AMD EPYC).", "r²SCAN relaxation, 2 runs (6 atoms, 384 k-points, spin-polarised, 5 steps): 15 to 17 s each on 16 vCPUs (AMD EPYC).", "r²SCAN single point with band energies (6 atoms, 450 k-points, bands at 198 k-points): 26 s on 4 vCPUs (AMD EPYC).", "r²SCAN single point with density of states (6 atoms, 240 k-points, 1,920-point k-mesh for the density of states): 16 s on 4 vCPUs (AMD EPYC).", "r²SCAN+SOC single point with density of states (6 atoms, 240 k-points, 1,920-point k-mesh for the density of states): 25 s on 16 vCPUs (AMD EPYC).", "Together these used 37 vCPU-minutes."]}}